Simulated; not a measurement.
{"material": "amorphous Ti₀.₆Hf₀.₄O₂ on GaSb", "family": "amorphous insulators on silicon, germanium and other cubic channels", "design": {"channel": "GaSb", "host": "Ti", "guest": "Hf", "share": 0.4, "nitrogen": 0}, "what": "one periodic stack of amorphous Ti₀.₆Hf₀.₄O₂ and GaSb(001), with two interfaces", "formula": "Ga48Hf20Ti30O112Sb40", "method": "A stack is periodic, with two abrupt interfaces on GaSb(001), and has no native oxide, interlayer, hydrogen or fixed charge. Both of the channel's faces end in Ga. The insulator has just enough extra anions to take the electrons of the faces' cut bonds. The insulator was melted and quenched between the faces by the learned potential PET-MAD, with every mass set to 25 u, under restraints that keep the channel whole, its back bonds free of anions, the anions apart and the film unpolarised. Then r²SCAN relaxed it for up to about eight steps at one k-point, with the channel's inner planes held, and lined up the two sides by the potentials at their atoms. The insulator's edges are medians over 6 cells of the glass alone, which PET-MAD quenched and r²SCAN relaxed. They are from PBE0 with 1/ε∞ of exact exchange, in one snapshot of PET-MAD's zero-point and 300 K vibrations. The channel's edges are HSE06's at r²SCAN's lattice, with the valence edge raised as spin–orbit coupling raises r²SCAN's. The code is our DFT code, but for the channel's lattice and spin–orbit shift and the glass's ε∞, which are VASP's.", "check_against_measurements": {"summary": "This method failed its check, against internal photoemission from one group on 12 channels and photoemission from seven groups on silicon. Between channels, a change in the insulator's conduction edge over the channel's valence edge was 0.68 eV off (root mean square), where 0.5 was allowed and predicting no change gives 0.70. A change of insulator was 0.69 eV off for electrons, against 0.64, and 0.87 for holes, against 0.92. Without silica, both were about twice as far off as predicting no change. Against internal photoemission, the conduction edges of insulators other than silica lay 0.5 eV too low on silicon, on average, and 0.5 eV too high on germanium. Barriers for holes were 0.7 eV too high on average, and Al₂O₃'s and HfO₂'s on silicon 0.9 to 2.3 eV too high. Nine of the alloy channels weren't compared, SiGe among them. The channel's gap, which the barrier for electrons subtracts, is unchecked, as are the density, the permittivity and the bonds.", "properties": {}}, "caveats": ["The potential feels no long-range field, and it sets where the ions near the interface end up, and so the interface's dipole. Melting eight pairs again in r²SCAN moved their mean barriers by up to 0.7 eV, and the standard errors leave that out.", "A stack has a gap if r²SCAN gives it over 0.3 eV at its one k-point. The others are averaged in, and the mean is unsound if they are the majority.", "By our own rule, a cell is partly crystallised if its cations' strongest Bragg peak is over half a perfect crystal's. Glassy ones have 0.15 to 0.4 of it, and some lie between.", "The hybrid's gaps of these glasses can miss those of real films by about 2 eV either way. Silica's is 9.9 eV against a measured 8.9 (Afanas'ev and Stesmans, 2000)."], "this_stack": {"electron_barrier_ev": 1.201, "hole_barrier_ev": 3.195, "r2scan_gap_at_one_k_point_ev": 1.11}, "mean_of_all_stacks": {"electron_barrier_ev": 0.994, "hole_barrier_ev": 3.404, "percent_with_a_gap": 100.0}, "partly_crystallised": false, "strongest_bragg_peak_of_the_cations": 0.183, "mean_atom_of_the_channel_faces": {"bonds_to_insulator_anions": 2.125, "bonds_to_insulator_cations": 0.188, "bonds_along_the_face": 0.0, "share_with_under_four_bonds": 0.0}, "largest_force_left_ev_angstrom": 0.066, "quench_ps": 13.8, "structure_from_learned_potential": {"lattice_angstrom": [[12.272, 0.0, 0.0], [0.0, 12.272, 0.0], [0.0, 0.0, 32.823]], "sites_fractional": [["Ga", 0.035, 0.0278, 0.4627], ["Ga", 0.2202, 0.2287, 0.4722], ["Ga", 0.965, 0.4718, 0.4726], ["Ga", 0.2482, 0.7895, 0.4671], ["Ga", 0.5322, 0.0287, 0.4586], ["Ga", 0.7465, 0.2514, 0.4806], ["Ga", 0.5019, 0.5135, 0.4687], ["Ga", 0.7441, 0.757, 0.4605], ["Sb", 0.1156, 0.3725, 0.4256], ["Sb", 0.3675, 0.1291, 0.4224], ["Sb", 0.1237, 0.8843, 0.4137], ["Sb", 0.3627, 0.633, 0.4258], ["Sb", 0.6219, 0.3702, 0.4262], ["Sb", 0.8701, 0.1319, 0.4266], ["Sb", 0.6208, 0.8765, 0.4142], ["Sb", 0.8682, 0.6145, 0.4216], ["Ga", 0.9958, 0.2495, 0.376], ["Ga", 0.2549, 0.005, 0.3719], ["Ga", 0.9944, 0.7445, 0.375], ["Ga", 0.2471, 0.5006, 0.3773], ["Ga", 0.4985, 0.2511, 0.3762], ["Ga", 0.7559, 0.0047, 0.3743], ["Ga", 0.49, 0.742, 0.3741], ["Ga", 0.7429, 0.4928, 0.3755], ["Sb", 0.125, 0.125, 0.3271], ["Sb", 0.375, 0.375, 0.3271], ["Sb", 0.125, 0.625, 0.3271], ["Sb", 0.375, 0.875, 0.3271], ["Sb", 0.625, 0.125, 0.3271], ["Sb", 0.875, 0.375, 0.3271], ["Sb", 0.625, 0.625, 0.3271], ["Sb", 0.875, 0.875, 0.3271], ["Ga", 0.0, 0.0, 0.2804], ["Ga", 0.25, 0.25, 0.2804], ["Ga", 0.0, 0.5, 0.2804], ["Ga", 0.25, 0.75, 0.2804], ["Ga", 0.5, 0.0, 0.2804], ["Ga", 0.75, 0.25, 0.2804], ["Ga", 0.5, 0.5, 0.2804], ["Ga", 0.75, 0.75, 0.2804], ["Sb", 0.125, 0.375, 0.2337], ["Sb", 0.375, 0.125, 0.2337], ["Sb", 0.125, 0.875, 0.2337], ["Sb", 0.375, 0.625, 0.2337], ["Sb", 0.625, 0.375, 0.2337], ["Sb", 0.875, 0.125, 0.2337], ["Sb", 0.625, 0.875, 0.2337], ["Sb", 0.875, 0.625, 0.2337], ["Ga", 0.0, 0.25, 0.1869], ["Ga", 0.25, 0.0, 0.1869], ["Ga", 0.0, 0.75, 0.1869], ["Ga", 0.25, 0.5, 0.1869], ["Ga", 0.5, 0.25, 0.1869], ["Ga", 0.75, 0.0, 0.1869], ["Ga", 0.5, 0.75, 0.1869], ["Ga", 0.75, 0.5, 0.1869], ["Sb", 0.125, 0.125, 0.1402], ["Sb", 0.375, 0.375, 0.1402], ["Sb", 0.125, 0.625, 0.1402], ["Sb", 0.375, 0.875, 0.1402], ["Sb", 0.625, 0.125, 0.1402], ["Sb", 0.875, 0.375, 0.1402], ["Sb", 0.625, 0.625, 0.1402], ["Sb", 0.875, 0.875, 0.1402], ["Ga", 0.0045, 0.9957, 0.0928], ["Ga", 0.2455, 0.2582, 0.0915], ["Ga", 0.0065, 0.4944, 0.0946], ["Ga", 0.2575, 0.7466, 0.0913], ["Ga", 0.4967, 0.9996, 0.0948], ["Ga", 0.7562, 0.2459, 0.0932], ["Ga", 0.5044, 0.4949, 0.0915], ["Ga", 0.7499, 0.7477, 0.0922], ["Sb", 0.1047, 0.3643, 0.0442], ["Sb", 0.3845, 0.1332, 0.0474], ["Sb", 0.1364, 0.8836, 0.0442], ["Sb", 0.3774, 0.6136, 0.0444], ["Sb", 0.6407, 0.3658, 0.0431], ["Sb", 0.8799, 0.1193, 0.0457], ["Sb", 0.6127, 0.8688, 0.0496], ["Sb", 0.8829, 0.6139, 0.0465], ["Ga", 0.9779, 0.2256, 0.9846], ["Ga", 0.2221, 0.0605, 0.0021], ["Ga", 0.0383, 0.7175, 0.0065], ["Ga", 0.2356, 0.4912, 0.0023], ["Ga", 0.5564, 0.1987, 0.0008], ["Ga", 0.7404, 0.9934, 0.0072], ["Ga", 0.4924, 0.7498, 0.9986], ["Ga", 0.8064, 0.4505, 0.9987], ["O", 0.0702, 0.8002, 0.6707], ["O", 0.8499, 0.4779, 0.8658], ["O", 0.8877, 0.6793, 0.6355], ["O", 0.1192, 0.3359, 0.9002], ["O", 0.2399, 0.9779, 0.5593], ["O", 0.1379, 0.742, 0.4988], ["O", 0.3586, 0.8132, 0.7852], ["Ti", 0.4019, 0.7141, 0.5849], ["O", 0.2201, 0.124, 0.7016], ["O", 0.8299, 0.7183, 0.8922], ["O", 0.2031, 0.5076, 0.5769], ["Hf", 0.3634, 0.684, 0.7489], ["O", 0.5852, 0.5814, 0.8815], ["O", 0.7823, 0.8392, 0.709], ["O", 0.4448, 0.4771, 0.5221], ["O", 0.6511, 0.3711, 0.8933], ["O", 0.6047, 0.1513, 0.4816], ["O", 0.6031, 0.1774, 0.7736], ["Hf", 0.0558, 0.7715, 0.7947], ["O", 0.1451, 0.3664, 0.6352], ["O", 0.392, 0.9835, 0.6861], ["Ti", 0.5279, 0.4039, 0.5706], ["O", 0.1654, 0.2004, 0.5777], ["O", 0.2785, 0.3004, 0.5172], ["O", 0.3504, 0.1664, 0.6254], ["O", 0.0091, 0.493, 0.7564], ["O", 0.7507, 0.5584, 0.7515], ["Hf", 0.6146, 0.0875, 0.9149], ["O", 0.2963, 0.3984, 0.9647], ["O", 0.9551, 0.699, 0.7274], ["Ti", 0.8976, 0.5899, 0.7562], ["O", 0.5141, 0.6398, 0.7726], ["O", 0.6164, 0.6089, 0.4813], ["O", 0.5, 0.9812, 0.9157], ["O", 0.3336, 0.7928, 0.6304], ["O", 0.7969, 0.957, 0.5437], ["O", 0.3896, 0.2392, 0.8053], ["O", 0.1536, 0.6226, 0.9825], ["O", 0.5601, 0.8584, 0.6616], ["Ti", 0.2477, 0.4726, 0.6295], ["Hf", 0.3529, 0.9205, 0.9258], ["Ti", 0.8983, 0.86, 0.5202], ["Ti", 0.4203, 0.8376, 0.6744], ["O", 0.7103, 0.8208, 0.6066], ["O", 0.8854, 0.89, 0.649], ["O", 0.1721, 0.6673, 0.7765], ["O", 0.2632, 0.043, 0.9472], ["Ti", 0.1394, 0.4732, 0.8803], ["O", 0.8495, 0.3793, 0.4967], ["Hf", 0.4189, 0.3488, 0.9322], ["Ti", 0.1381, 0.6691, 0.9287], ["Ti", 0.3675, 0.3962, 0.7237], ["O", 0.8078, 0.0668, 0.626], ["O", 0.474, 0.0051, 0.8135], ["Hf", 0.8521, 0.4531, 0.552], ["Hf", 0.9322, 0.0613, 0.7606], ["O", 0.0368, 0.9666, 0.6049], ["O", 0.7357, 0.1979, 0.5365], ["O", 0.6547, 0.0951, 0.9781], ["O", 0.8269, 0.2315, 0.8829], ["O", 0.5174, 0.4614, 0.7202], ["O", 0.0319, 0.5651, 0.9099], ["O", 0.4562, 0.6839, 0.6954], ["O", 0.4058, 0.1132, 0.5426], ["O", 0.5922, 0.6867, 0.9646], ["O", 0.885, 0.3446, 0.9666], ["O", 0.127, 0.9124, 0.8199], ["Ti", 0.3047, 0.2985, 0.8459], ["O", 0.3111, 0.2358, 0.8982], ["O", 0.5116, 0.4705, 0.9526], ["O", 0.8407, 0.1805, 0.7375], ["O", 0.7158, 0.7679, 0.5185], ["O", 0.2317, 0.5788, 0.9033], ["Ti", 0.9491, 0.0415, 0.6458], ["Hf", 0.9923, 0.7969, 0.614], ["O", 0.9629, 0.7596, 0.5538], ["Ti", 0.7522, 0.6757, 0.6186], ["O", 0.1988, 0.5848, 0.6609], ["O", 0.0848, 0.1326, 0.7667], ["O", 0.2231, 0.3547, 0.7505], ["O", 0.5571, 0.426, 0.6221], ["O", 0.0086, 0.1819, 0.6455], ["O", 0.5384, 0.9739, 0.5127], ["O", 0.9214, 0.6713, 0.8047], ["O", 0.3561, 0.4327, 0.672], ["O", 0.514, 0.2205, 0.9469], ["O", 0.9467, 0.1378, 0.5657], ["O", 0.9901, 0.1555, 0.9314], ["Ti", 0.2008, 0.7327, 0.6587], ["O", 0.9984, 0.7513, 0.9533], ["Ti", 0.2934, 0.4465, 0.5329], ["Hf", 0.8078, 0.3752, 0.9073], ["Hf", 0.2412, 0.1925, 0.7577], ["O", 0.0606, 0.7517, 0.8595], ["O", 0.2095, 0.5252, 0.5016], ["Hf", 0.9291, 0.6151, 0.8641], ["O", 0.7504, 0.5025, 0.9495], ["O", 0.1296, 0.1203, 0.4936], ["O", 0.1924, 0.8162, 0.9211], ["O", 0.3412, 0.8903, 0.4901], ["O", 0.0647, 0.5232, 0.8348], ["O", 0.7842, 0.6024, 0.5691], ["Hf", 0.8777, 0.8356, 0.9281], ["Ti", 0.1218, 0.0768, 0.8202], ["O", 0.806, 0.8932, 0.9753], ["O", 0.3007, 0.9092, 0.8667], ["O", 0.3848, 0.2385, 0.7197], ["O", 0.9585, 0.0102, 0.7004], ["Ti", 0.3498, 0.1241, 0.6799], ["O", 0.981, 0.8881, 0.7599], ["Ti", 0.3447, 0.9354, 0.8134], ["O", 0.8744, 0.8389, 0.4681], ["O", 0.4042, 0.5863, 0.6164], ["Hf", 0.509, 0.5447, 0.6624], ["O", 0.392, 0.8238, 0.9693], ["O", 0.7637, 0.0171, 0.9018], ["Ti", 0.5672, 0.4487, 0.8594], ["O", 0.6697, 0.0499, 0.6952], ["O", 0.3172, 0.5262, 0.7527], ["Ti", 0.3261, 0.2203, 0.5754], ["O", 0.9805, 0.9324, 0.8975], ["O", 0.6332, 0.0392, 0.577], ["Ti", 0.6039, 0.5315, 0.7621], ["Ti", 0.7123, 0.1103, 0.7436], ["Hf", 0.7129, 0.9229, 0.6638], ["O", 0.5341, 0.2618, 0.5614], ["O", 0.6611, 0.4594, 0.5458], ["Ti", 0.3735, 0.9558, 0.5372], ["Hf", 0.0984, 0.0549, 0.5552], ["Ti", 0.6532, 0.6178, 0.5343], ["O", 0.9644, 0.0766, 0.826], ["O", 0.1328, 0.719, 0.601], ["O", 0.9831, 0.5313, 0.5263], ["O", 0.1343, 0.0604, 0.8782], ["O", 0.5568, 0.6881, 0.565], ["O", 0.5771, 0.1634, 0.8633], ["Ti", 0.0498, 0.2776, 0.6087], ["O", 0.5972, 0.4411, 0.8055], ["O", 0.4593, 0.8657, 0.5709], ["Ti", 0.8061, 0.0941, 0.5691], ["O", 0.43, 0.3913, 0.8719], ["O", 0.2655, 0.0472, 0.79], ["O", 0.6556, 0.6105, 0.6513], ["Hf", 0.1586, 0.4984, 0.7817], ["O", 0.7789, 0.01, 0.7735], ["Hf", 0.1295, 0.6411, 0.5431], ["Ti", 0.5147, 0.1478, 0.8144], ["Hf", 0.16, 0.1815, 0.9205], ["O", 0.9344, 0.3654, 0.5903], ["Ti", 0.572, 0.1293, 0.5378], ["Ti", 0.929, 0.8407, 0.7069], ["Ti", 0.122, 0.8871, 0.878], ["Hf", 0.6266, 0.8765, 0.5566], ["O", 0.24, 0.4308, 0.8341], ["O", 0.3554, 0.3678, 0.5858], ["O", 0.2805, 0.7772, 0.7047], ["O", 0.1881, 0.217, 0.8256], ["O", 0.3033, 0.6885, 0.5497], ["O", 0.0096, 0.9616, 0.5142], ["Hf", 0.9015, 0.0916, 0.8846], ["O", 0.138, 0.1812, 0.9828], ["Ti", 0.6136, 0.5657, 0.9368]]}, "structure_after_r2scan": {"lattice_angstrom": [[12.272, 0.0, 0.0], [0.0, 12.272, 0.0], [0.0, 0.0, 32.823]], "sites_fractional": [["Ga", 0.0393, 0.0324, 0.4608], ["Ga", 0.2251, 0.2319, 0.4717], ["Ga", 0.9649, 0.4729, 0.4703], ["Ga", 0.2501, 0.7858, 0.4657], ["Ga", 0.5297, 0.0281, 0.4568], ["Ga", 0.7466, 0.2551, 0.4792], ["Ga", 0.501, 0.512, 0.4667], ["Ga", 0.7393, 0.7514, 0.4612], ["Sb", 0.1165, 0.3729, 0.4254], ["Sb", 0.3669, 0.1293, 0.4219], ["Sb", 0.1247, 0.8841, 0.4136], ["Sb", 0.3633, 0.6323, 0.4248], ["Sb", 0.6213, 0.3699, 0.4252], ["Sb", 0.8713, 0.1329, 0.4269], ["Sb", 0.6225, 0.8759, 0.4144], ["Sb", 0.8661, 0.6146, 0.4211], ["Ga", 0.9966, 0.2499, 0.3756], ["Ga", 0.2545, 0.0046, 0.3713], ["Ga", 0.994, 0.7452, 0.3748], ["Ga", 0.2466, 0.5001, 0.3765], ["Ga", 0.4981, 0.2503, 0.3753], ["Ga", 0.7572, 0.0048, 0.3743], ["Ga", 0.491, 0.743, 0.3737], ["Ga", 0.7424, 0.4922, 0.3745], ["Sb", 0.125, 0.125, 0.3271], ["Sb", 0.375, 0.375, 0.3271], ["Sb", 0.125, 0.625, 0.3271], ["Sb", 0.375, 0.875, 0.3271], ["Sb", 0.625, 0.125, 0.3271], ["Sb", 0.875, 0.375, 0.3271], ["Sb", 0.625, 0.625, 0.3271], ["Sb", 0.875, 0.875, 0.3271], ["Ga", 0.0, 0.0, 0.2804], ["Ga", 0.25, 0.25, 0.2804], ["Ga", 0.0, 0.5, 0.2804], ["Ga", 0.25, 0.75, 0.2804], ["Ga", 0.5, 0.0, 0.2804], ["Ga", 0.75, 0.25, 0.2804], ["Ga", 0.5, 0.5, 0.2804], ["Ga", 0.75, 0.75, 0.2804], ["Sb", 0.125, 0.375, 0.2337], ["Sb", 0.375, 0.125, 0.2337], ["Sb", 0.125, 0.875, 0.2337], ["Sb", 0.375, 0.625, 0.2337], ["Sb", 0.625, 0.375, 0.2337], ["Sb", 0.875, 0.125, 0.2337], ["Sb", 0.625, 0.875, 0.2337], ["Sb", 0.875, 0.625, 0.2337], ["Ga", 0.0, 0.25, 0.1869], ["Ga", 0.25, 0.0, 0.1869], ["Ga", 0.0, 0.75, 0.1869], ["Ga", 0.25, 0.5, 0.1869], ["Ga", 0.5, 0.25, 0.1869], ["Ga", 0.75, 0.0, 0.1869], ["Ga", 0.5, 0.75, 0.1869], ["Ga", 0.75, 0.5, 0.1869], ["Sb", 0.125, 0.125, 0.1402], ["Sb", 0.375, 0.375, 0.1402], ["Sb", 0.125, 0.625, 0.1402], ["Sb", 0.375, 0.875, 0.1402], ["Sb", 0.625, 0.125, 0.1402], ["Sb", 0.875, 0.375, 0.1402], ["Sb", 0.625, 0.625, 0.1402], ["Sb", 0.875, 0.875, 0.1402], ["Ga", 0.004, 0.9959, 0.0924], ["Ga", 0.2454, 0.2582, 0.0918], ["Ga", 0.0042, 0.4957, 0.0947], ["Ga", 0.2579, 0.7475, 0.0919], ["Ga", 0.4978, 0.9983, 0.0945], ["Ga", 0.7569, 0.2451, 0.0928], ["Ga", 0.5058, 0.4947, 0.0917], ["Ga", 0.7495, 0.748, 0.092], ["Sb", 0.1044, 0.3654, 0.0442], ["Sb", 0.3839, 0.1333, 0.0471], ["Sb", 0.1391, 0.8853, 0.0439], ["Sb", 0.3789, 0.6156, 0.0448], ["Sb", 0.6412, 0.367, 0.0427], ["Sb", 0.8785, 0.1182, 0.0444], ["Sb", 0.6135, 0.8685, 0.0481], ["Sb", 0.8818, 0.6141, 0.0454], ["Ga", 0.98, 0.23, 0.9852], ["Ga", 0.2238, 0.0611, 0.0011], ["Ga", 0.0419, 0.7179, 0.0085], ["Ga", 0.2379, 0.493, 0.0042], ["Ga", 0.5524, 0.2024, 0.0015], ["Ga", 0.7366, 0.9963, 0.005], ["Ga", 0.4894, 0.7519, 0.9978], ["Ga", 0.8049, 0.4518, 0.9975], ["O", 0.0728, 0.8056, 0.6684], ["O", 0.849, 0.4918, 0.8647], ["O", 0.8874, 0.685, 0.6335], ["O", 0.12, 0.3428, 0.9003], ["O", 0.2419, 0.9754, 0.5577], ["O", 0.141, 0.7433, 0.4991], ["O", 0.3588, 0.8189, 0.7833], ["Ti", 0.4037, 0.7101, 0.5835], ["O", 0.2213, 0.1291, 0.6994], ["O", 0.8371, 0.726, 0.8904], ["O", 0.2011, 0.5088, 0.5763], ["Hf", 0.367, 0.6902, 0.747], ["O", 0.5897, 0.5767, 0.8805], ["O", 0.7807, 0.8471, 0.706], ["O", 0.4454, 0.4759, 0.5203], ["O", 0.6616, 0.3629, 0.8913], ["O", 0.6002, 0.153, 0.4802], ["O", 0.6074, 0.1833, 0.7735], ["Hf", 0.0585, 0.7798, 0.7916], ["O", 0.1557, 0.3694, 0.6371], ["O", 0.3931, 0.9892, 0.6844], ["Ti", 0.5277, 0.4062, 0.5689], ["O", 0.1684, 0.2044, 0.5762], ["O", 0.2841, 0.3022, 0.5171], ["O", 0.3533, 0.1723, 0.6235], ["O", 0.0128, 0.4994, 0.7544], ["O", 0.7528, 0.5613, 0.7508], ["Hf", 0.6042, 0.1019, 0.9145], ["O", 0.2962, 0.4006, 0.9661], ["O", 0.9517, 0.7033, 0.7232], ["Ti", 0.8999, 0.5944, 0.7534], ["O", 0.5172, 0.6458, 0.7707], ["O", 0.616, 0.605, 0.4803], ["O", 0.4975, 0.9872, 0.9147], ["O", 0.3362, 0.7973, 0.6278], ["O", 0.7973, 0.9579, 0.5404], ["O", 0.3894, 0.2461, 0.8029], ["O", 0.1562, 0.6239, 0.9835], ["O", 0.5607, 0.8669, 0.6581], ["Ti", 0.2534, 0.4812, 0.6288], ["Hf", 0.3524, 0.923, 0.9243], ["Ti", 0.9056, 0.8648, 0.5183], ["Ti", 0.4223, 0.8432, 0.6716], ["O", 0.709, 0.8201, 0.6044], ["O", 0.8864, 0.8934, 0.6458], ["O", 0.1736, 0.6738, 0.7747], ["O", 0.2614, 0.0444, 0.9456], ["Ti", 0.1415, 0.4784, 0.8796], ["O", 0.8523, 0.379, 0.4955], ["Hf", 0.4146, 0.3535, 0.9316], ["Ti", 0.1426, 0.6706, 0.9301], ["Ti", 0.3705, 0.4009, 0.7237], ["O", 0.8075, 0.0684, 0.6233], ["O", 0.473, 0.0098, 0.8117], ["Hf", 0.8577, 0.4516, 0.5503], ["Hf", 0.9332, 0.0659, 0.7576], ["O", 0.0397, 0.9686, 0.6025], ["O", 0.7312, 0.2022, 0.5349], ["O", 0.6485, 0.0998, 0.9779], ["O", 0.8639, 0.2539, 0.8756], ["O", 0.521, 0.467, 0.719], ["O", 0.0349, 0.5746, 0.9082], ["O", 0.4601, 0.6911, 0.6933], ["O", 0.4063, 0.1086, 0.5401], ["O", 0.5892, 0.6881, 0.9636], ["O", 0.8843, 0.3467, 0.9657], ["O", 0.1304, 0.9201, 0.8171], ["Ti", 0.3054, 0.3038, 0.8446], ["O", 0.3088, 0.241, 0.8968], ["O", 0.5154, 0.469, 0.9515], ["O", 0.8414, 0.1857, 0.7358], ["O", 0.7033, 0.7646, 0.5185], ["O", 0.2353, 0.578, 0.9046], ["Ti", 0.9508, 0.0461, 0.6421], ["Hf", 0.9951, 0.8005, 0.6116], ["O", 0.9624, 0.7604, 0.5525], ["Ti", 0.7522, 0.676, 0.6166], ["O", 0.1984, 0.5894, 0.6609], ["O", 0.085, 0.1382, 0.7644], ["O", 0.2254, 0.3614, 0.7499], ["O", 0.556, 0.432, 0.6204], ["O", 0.0119, 0.1839, 0.6417], ["O", 0.5407, 0.9758, 0.5111], ["O", 0.9251, 0.6773, 0.8012], ["O", 0.358, 0.4362, 0.6723], ["O", 0.5082, 0.2263, 0.9473], ["O", 0.9443, 0.132, 0.5614], ["O", 0.9906, 0.1578, 0.932], ["Ti", 0.2024, 0.7368, 0.6566], ["O", 0.0042, 0.753, 0.955], ["Ti", 0.2938, 0.4497, 0.5323], ["Hf", 0.8165, 0.3826, 0.9049], ["Hf", 0.2414, 0.1986, 0.7555], ["O", 0.06, 0.761, 0.8553], ["O", 0.207, 0.5246, 0.5008], ["Hf", 0.9336, 0.624, 0.8611], ["O", 0.7517, 0.5069, 0.9484], ["O", 0.1328, 0.124, 0.4927], ["O", 0.1914, 0.8174, 0.918], ["O", 0.3431, 0.8886, 0.4886], ["O", 0.0682, 0.5306, 0.8333], ["O", 0.7842, 0.5984, 0.5678], ["Hf", 0.8874, 0.8357, 0.9283], ["Ti", 0.1207, 0.0845, 0.8181], ["O", 0.8011, 0.9041, 0.9693], ["O", 0.2991, 0.9161, 0.8649], ["O", 0.3854, 0.2417, 0.7187], ["O", 0.9573, 0.0151, 0.6971], ["Ti", 0.3512, 0.1297, 0.678], ["O", 0.9819, 0.8926, 0.7565], ["Ti", 0.3434, 0.9413, 0.8115], ["O", 0.8712, 0.8338, 0.4685], ["O", 0.3945, 0.587, 0.6184], ["Hf", 0.5106, 0.5485, 0.6617], ["O", 0.3892, 0.8259, 0.968], ["O", 0.7573, 0.0553, 0.8986], ["Ti", 0.5731, 0.4437, 0.859], ["O", 0.6705, 0.0551, 0.693], ["O", 0.3204, 0.5325, 0.7517], ["Ti", 0.3414, 0.2273, 0.5732], ["O", 0.9809, 0.9374, 0.8962], ["O", 0.6341, 0.0432, 0.5751], ["Ti", 0.6061, 0.536, 0.7615], ["Ti", 0.7128, 0.116, 0.7415], ["Hf", 0.7141, 0.9305, 0.6603], ["O", 0.5164, 0.2599, 0.5616], ["O", 0.662, 0.4512, 0.544], ["Ti", 0.3748, 0.9514, 0.5356], ["Hf", 0.104, 0.0599, 0.5532], ["Ti", 0.6511, 0.6099, 0.5337], ["O", 0.9643, 0.0784, 0.823], ["O", 0.1346, 0.7198, 0.5994], ["O", 0.9838, 0.5339, 0.5245], ["O", 0.1308, 0.0693, 0.8762], ["O", 0.5514, 0.6578, 0.5677], ["O", 0.5614, 0.1757, 0.8624], ["Ti", 0.0641, 0.285, 0.6082], ["O", 0.5968, 0.4444, 0.8044], ["O", 0.4667, 0.8551, 0.5668], ["Ti", 0.8047, 0.0963, 0.5662], ["O", 0.4332, 0.3941, 0.8712], ["O", 0.2667, 0.0554, 0.7884], ["O", 0.657, 0.6143, 0.6513], ["Hf", 0.1608, 0.5055, 0.7805], ["O", 0.78, 0.0135, 0.77], ["Hf", 0.1265, 0.6394, 0.5417], ["Ti", 0.512, 0.1531, 0.8123], ["Hf", 0.1591, 0.1846, 0.9204], ["O", 0.9479, 0.3673, 0.5872], ["Ti", 0.5689, 0.1307, 0.5353], ["Ti", 0.9273, 0.8456, 0.7033], ["Ti", 0.1214, 0.8922, 0.8754], ["Hf", 0.6317, 0.8833, 0.5541], ["O", 0.2423, 0.437, 0.8334], ["O", 0.3575, 0.377, 0.5852], ["O", 0.2829, 0.7815, 0.7023], ["O", 0.1881, 0.2243, 0.823], ["O", 0.307, 0.682, 0.548], ["O", 0.0169, 0.9624, 0.5119], ["Hf", 0.9042, 0.103, 0.8826], ["O", 0.1404, 0.1828, 0.9826], ["Ti", 0.6147, 0.5675, 0.9362]]}, "definitions": "The barrier for holes is the channel's valence edge less the insulator's, and that for electrons is the insulator's conduction edge less the channel's. By our own rule, the glass's valence edge passes over one filled level for every 20 anions, which in oxides usually puts it 0.2 to 0.7 eV under the highest, and with nitrogen can put it further. Its conduction edge passes over up to as many empty levels that are spread over fewer than ten atoms.", "run_times": ["r²SCAN and HSE06 on the channel's crystal in our DFT code (8 atoms): 64 s on 16 vCPUs (AMD EPYC).", "melt, quench and vibrations of the glass with PET-MAD, 6 runs (105 atoms): 894 to 1,101 s each on 4 vCPUs (Intel Xeon).", "r²SCAN relaxation of the glass in our DFT code, 6 runs (105 atoms): 194 to 494 s each on 16 vCPUs (AMD EPYC).", "levels of the glass in our DFT code, once with HSE06 and twice with dielectric-dependent PBE0, 6 runs (105 atoms): 345 to 821 s each on 16 vCPUs (AMD EPYC, Intel Xeon).", "melt and quench of the insulator on the channel with PET-MAD, 10 runs (250 atoms): 486 to 1,178 s each on 16 vCPUs (AMD EPYC, Intel Xeon).", "r²SCAN relaxation of the stack in our DFT code, 10 runs (250 atoms): 453 to 1,025 s each on 16 vCPUs (AMD EPYC, Intel Xeon)."]}